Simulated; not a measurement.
{"formula": "RbKZnH4", "space_group": "Cmcm", "property": "Bader charges", "method": {"name": "r²SCAN, with Bader's analysis of the density", "program": "our DFT code", "known_error": "In our tests on over 100 crystals, our DFT code's and VASP's mean charges of an element differed by 0.01 e in the median, and by about 0.3 e at most, in perchlorates, where our DFT code's match a calculation with all the electrons."}, "notes": ["A Bader charge is not an oxidation state: in a salt it's usually smaller, and in an alloy it also counts how the atoms share the space.", "Our own script averages the atoms' charges, and gives any maximum of the density on a bond between two like atoms of a non-metal or metalloid to those atoms.", "The remaining notes are on the crystal's structure and ground state.", "The gap in r²SCAN is typically 20 to 30% too narrow, by our tests."], "values": {"mean_charges_e": {"Rb": 0.81, "K": 0.82, "Zn": 0.61, "H": -0.56}, "mean_basin_volumes_Å3": {"Rb": 29.1, "K": 23.4, "Zn": 18.6, "H": 14.2}}, "structure": {"cell": {"a": 5.899, "b": 10.38, "c": 8.348}, "sites": [["Rb", "4c", 0, 0.3104, 0.25], ["K", "4a", 0, 0, 0], ["Zn", "4c", 0, 0.6524, 0.25], ["H", "8f", 0, 0.2542, 0.5918], ["H", "8g", 0.2279, 0.5601, 0.25]], "relaxed_in": "r²SCAN", "starting_structure": "a calculated one from the Alexandria database"}, "ground_state": {"method": "r²SCAN", "program": "our DFT code", "energy_above_hull_meV_per_atom": 28, "magnetic_order": "none"}, "run_times": {"this_property": ["Our DFT code, r²SCAN single point with Bader charges (14 atoms, 160 k-points): 16 s on 4 vCPUs (Intel Xeon)."]}}